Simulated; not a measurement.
{"formula": "Ti2MoCo", "space_group": "P4/mmm", "property": "magnetic ground state among collinear orders", "method": {"name": "r²SCAN", "program": "dft", "known_error": "On metals of V to Ni other than oxides and halides in our tests, it told rightly whether a magnet has a net moment or is an antiferromagnet in 82 of 96, made strong magnets' net moments 14% too large on average, and gave moments to 13 of 22 that have no magnetic order. Its competing phases and elements may have used any of our builds. Put on one zero, their energies agreed within 0.13 meV per atom in nine of ten, but about one magnetic run in fifty ended in another state."}, "notes": ["The moments are spins alone, and a site's is that within a sphere whose radius is about 0.4 of its atom's shortest bond.", "The polarisation is averaged over about 0.1 eV.", "Moments that are too large can reverse the polarisation's sign, as they do in iron.", "r²SCAN puts the magnetic metals Cr, Fe and Co too low in energy beside many of their compounds, so one that has been made can seem unstable, most of all where that element is among its competing phases.", "In our tests r²SCAN made most magnetic metals' net moments too large, a few by over half. A weak moment can be several times too large, and even a large one may not be real."], "caution": "Some of these results are doubtful; see the notes after them.", "structure": {"cell": {"a": 4.328, "c": 3.077}, "sites": [["Ti", "2e", 0, 0.5, 0.5], ["Mo", "1a", 0, 0, 0], ["Co", "1c", 0.5, 0.5, 0]], "relaxed_in": "r²SCAN", "starting_structure": "a calculated one from the Open Quantum Materials Database"}, "values": {"magnetic_order": "ferromagnetic", "kind_of_order_is_decided_in_this_method": true, "net_moment_μB_per_formula_unit": 0.37, "magnetisation_T": 0.074, "site_moments_μB": {"Ti": -0.26, "Mo": 0.15, "Co": 1.08}, "spin_polarisation_at_fermi_level_percent": 9, "list_of_orders": [{"order": "parallel spins", "energy_meV_per_magnetic_atom": 0}, {"order": "spins opposed in none of the Co–Co pairs at 3.08 Å, half at 4.33 Å and all at 6.12 Å", "energy_meV_per_magnetic_atom": 9.0}, {"order": "spins opposed in none of the Co–Co pairs at 3.08 Å, half at 4.33 Å and half at 6.12 Å", "energy_meV_per_magnetic_atom": 10.7}, {"order": "spins opposed in none of the Co–Co pairs at 3.08 Å, all at 4.33 Å and none at 6.12 Å", "energy_meV_per_magnetic_atom": 14.6}, {"order": "spins opposed in all of the Co–Co pairs at 3.08 Å, all at 4.33 Å and none at 6.12 Å (0.8 μB on Co)", "energy_meV_per_magnetic_atom": 60}]}, "ground_state": {"method": "r²SCAN", "program": "dft", "energy_above_hull_meV_per_atom": 62}, "notes_on_the_results": {"notes": ["By their coarse meshes of k-points, the list's energies can be several meV off.", "The opposed moments on Ti are too small to count in the order's name, and over 0.5 μB they would make it ferrimagnetic.", "This is the lowest state found from 11 collinear starts. The list's distances and energies, per Co, are from rougher runs with fewer k-points, on the structure relaxed from parallel spins. With the two compared states relaxed and with the full k-points, the best other state lies 7.5 meV per Co higher. The list leaves out further states, from +60 up."]}}